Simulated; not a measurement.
{"formula": "Mg3Bi2", "space_group": "P-3m1", "property": "point defect", "of": {"defect": "Al on Mg's site", "site": ["Mg", "2d", "1/3", "2/3", 0.3711]}, "method": {"name": "HSE06 supercell at one k-point, with the atoms held where r²SCAN+rVV10 left them after a search in PBEsol, and corrected for its size", "program": "VASP 6.6.1, with our DFT code for the band gap and the permittivities, and pydefect 0.10.1 for the correction"}, "notes": ["Only the nearest neighbours are listed, so longer bonds may be left out.", "A shallow level's depth isn't the hybrid's own, since the model takes its mass and permittivity from the study in r²SCAN.", "The remaining notes are on the crystal's structure and ground state.", "Without spin–orbit coupling, the gap in r²SCAN+rVV10 of a compound of Pb, Bi or Po can be far wider than the real one, as it is in PbTe and Bi₂Te₃.", "With spin–orbit coupling a gap in r²SCAN+rVV10 is usually too narrow, so it needn't be nearer the real one than the gap without."], "caution": "Some of these results are doubtful; see the notes after them.", "structure": {"cell": {"a": 4.647, "c": 7.373}, "sites": [["Mg", "1a", 0, 0, 0], ["Mg", "2d", "1/3", "2/3", 0.3711], ["Bi", "2d", "1/3", "2/3", 0.7773]], "relaxed_in": "r²SCAN+rVV10", "starting_structure": "a calculated one from the Materials Project"}, "values": {"host_band_gap_eV": 0.24, "stable_charges": [1, 0], "transition_levels": [{"charges": "+1/0", "above_valence_band_eV": 0.24, "below_conduction_band_eV": 0.0, "kind": "shallow donor"}]}, "ground_state": {"method": "r²SCAN+rVV10", "program": "our DFT code", "energy_above_hull_meV_per_atom": 0, "magnetic_order": "none"}, "notes_on_the_results": {"notes": ["Charges from +1 to −1 were calculated, in a supercell of 50 atoms whose images lie 10.9 Å apart. There, at one mean-value k-point, away from Γ, VASP relaxed twelve defect structures with PBEsol, and then, with r²SCAN+rVV10, the best at each charge that the defect held. A relaxation stops, often at its first step in the second functional, once it is predicted to gain under 4 meV more in the first or 8 meV in the second, and that gain is counted. One that runs out of steps may have up to 50 meV left. The size correction (after Kumagai and Oba) uses a static permittivity of 27 to 31 by axis, from our DFT code's perturbation theory with r²SCAN. That functional gives this crystal a direct gap of only 0.47 eV, so the permittivity is a rough one, from a coarse k-mesh that avoids the points of high symmetry. Of two sites it is on the one that is lowest at a charge of +1, by 0.53 eV in PBEsol. Its other charges were started only there, and on another site its levels may differ.", "VASP then ran HSE06 on two of the defect's structures and on the perfect cell, with the atoms held. Those are the states that were stable in r²SCAN or might become so, and the hybrid hasn't tested any other charge. The valence-band top is the perfect cell's highest level, moved by r²SCAN's step from its k-point to the true top, and the gap of 0.2 eV is HSE06's by our DFT code. Spin–orbit coupling is left out, and may narrow that gap by up to about 1 eV.", "As the Fermi level rises through the gap, the defect's charge goes from +1 to 0. (+1/0) is shallow: no deeper state of its electron was found, and a hydrogen-like model with a calculated band mass of 0.18 free-electron masses binds it by under 0.01 eV. No negative state was found to be stable in the gap.", "Counting from the valence-band top, the study from r²SCAN+rVV10's energies, in the same gap, has (+1/0) shallow, under 0.01 eV from the conduction-band bottom by a hydrogen-like model.", "At a charge of +1, it has 4 Bi at 2.81 to 2.86 Å and 3 Mg at 3.14 to 3.18 Å, where Mg had 4 Bi at 2.90 to 2.99 Å and 3 Mg at 3.29 Å.", "In HSE06 some of the charge is in a band at a charge of 0, so that state is left out.", "These further numbers aren't settled. A state at a charge of 0 isn't counted, since some of the charge is in a band. If it is counted, then by HSE06's own states, at +1 and 0, (+1/0) lies 0.02 eV inside the conduction band. The energy of so spread an electron depends on the cell. At its one k-point, the perfect crystal's lowest empty level lies 0.23 eV above the conduction-band bottom, and the electron gains up to 0.09 eV by exchange with itself.", "The remaining notes are on the crystal's structure and ground state.", "Spin–orbit coupling takes the ground state's density of states at the Fermi level from 0.00 to 0.03 per eV per atom."], "on_the_method": {"known_error": "Twenty donors' levels were 0.13 eV from measured ones on average, but the eight deeper than 0.1 eV were 0.3 off and the worst 1.2."}}, "run_times": {"this_property": ["Our DFT code, r²SCAN single point, 2 runs (5 atoms): 4 s (75 k-points) and 11 s (320 k-points) on 4 vCPUs (Intel Xeon).", "Our DFT code, r²SCAN single point with band energies, 4 runs (5 atoms, 240 k-points): from 4 s (bands at 4 k-points) to 10 s (bands at 118 k-points) on 4 vCPUs, summing to 24 s.", "Our DFT code, HSE06 single point with band energies, 4 runs (5 atoms, 144 k-points): from 16 s (bands at 2 k-points) to 49 s (bands at 4 k-points) on 16 vCPUs, summing to 2.3 min.", "Our DFT code, r²SCAN single point with band energies (5 atoms, 196 k-points, bands at 4 k-points): 6 s on 4 vCPUs (Intel Xeon).", "Our DFT code, r²SCAN DFPT permittivity and Born charges with their ground state (5 atoms, 75 k-points): 2.3 min on 4 vCPUs (Intel Xeon).", "Our DFT code, r²SCAN DFPT Γ-point phonons with their ground state (5 atoms, 75 k-points): 4.1 min on 4 vCPUs (Intel Xeon).", "pydefect, finite-size charge corrections, 12 runs: 2 to 3 s each on 4 vCPUs (AMD EPYC), summing to 30 s.", "Its runs, timed or not, include those on the perfect crystal, and the semilocal search for the defect's structures."]}}